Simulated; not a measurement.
{"formula": "Ag2AlBO4", "space_group": "I-4", "property": "spin–orbit splittings at the band edges", "method": {"name": "r²SCAN with spin–orbit coupling", "program": "dft", "known_error": "In our tests on 11 semiconductors with no atom heavier than tellurium, r²SCAN's split-off energies were typically 5% under the measured ones (in Carrier and Wei, arXiv:cond-mat/0403409), while its gaps are usually too narrow, and its spin splittings have had only one test against measurement (Sakano et al., arXiv:1205.3005)."}, "notes": ["The bands, and so the gap, were made self-consistent with spin–orbit coupling, with no atom moved.", "Coordinates of k are in the reciprocal axes of the conventional cell.", "The remaining notes are on the crystal's structure and ground state.", "r²SCAN puts Cu's and Ag's filled d levels too high, so such a compound's gap is typically 0.8 to 1.5 eV too narrow, and can close."], "structure": {"cell": {"a": 4.837, "c": 7.427}, "sites": [["Ag", "2a", 0, 0, 0], ["Ag", "2c", 0, 0.5, 0.25], ["Al", "2b", 0, 0, 0.5], ["B", "2d", 0, 0.5, 0.75], ["O", "8g", 0.1141, 0.2762, 0.6354]], "relaxed_in": "r²SCAN", "starting_structure": "a calculated one from the Alexandria database"}, "values": {"r²SCAN_gap_without_the_coupling_eV": 1.33, "r²SCAN_gap_with_the_coupling_eV": 1.29, "valence_top_at": "near k = (0.58, 0.02, 0.02)", "conduction_bottom_at": "Γ", "valence_spin_splitting_meV": 28, "conduction_spin_splitting_meV": 0, "conduction_spin_splitting_coefficient_α_eV_Å": "under 0.05"}, "ground_state": {"method": "r²SCAN", "program": "dft", "energy_above_hull_meV_per_atom": 71, "magnetic_order": "none"}, "notes_on_the_results": {"notes": ["Without the coupling, neither edge is a threefold level that lies clear of the other bands, so no split-off energy is given.", "Spins at the valence edge: the band's two branches lie 28 meV apart. The edge is a valley away from the k-points at which time reversal makes them meet, so it has no linear coefficient. Of such points the band comes nearest to the edge at the zone-boundary point k = (0.5, 0, 0.5), 12 meV lower, near which its branches part by 2αk, with α of 0.10 eV Å roughly along [2 −3 0], 0.06 roughly along [1 0 3], and next to nothing at right angles to both.", "Spins at the conduction edge: the band's two branches lie within 1 meV of each other. Near Γ they have no splitting that is linear in k, or one with a coefficient under 0.05 eV Å."]}, "run_times": {"this_property": ["r²SCAN+SOC single point with band energies (8 atoms, 5×5×5 k-mesh, with a search for the band edges over many further k-points): 9 s on 16 vCPUs (Intel Xeon)."]}}